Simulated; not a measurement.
{"formula": "Br3Cl", "space_group": "P-1", "property": "orbital make-up of the electronic states", "method": {"name": "r²SCAN+rVV10, with Löwdin's projections of the states", "program": "our DFT code", "known_error": "In our tests on 61 crystals, our DFT code and VASP agreed within 0.05 eV on a centre and 1 point on a share nine times in ten, but another choice of orbitals often changes a share by 10 to 60% of itself, and typically moves a centre by 0.1 eV, or by 0.3 for an early metal's d and 0.7 for a metal's p."}, "notes": ["Our DFT code projects the states on free atoms' orbitals, made orthogonal by Löwdin's method, and our own script averages over energy, so counts and shares are approximate.", "A shell's centre is the mean energy of the middle 80% of its filled states, over all its element's atoms, and its marks are the means around their 10% and 90% points. Its count includes its share of the bonds, so a formally empty shell has one too.", "Energies are from the valence-band top, and states are counted down to −17 eV. A shell may have gaps between its marks, so its centre is a mean and needn't be a level. Weight in a distant band can pull a mark far out, and the centre too.", "The shares of the highest filled and the lowest empty state are means over any states that are degenerate with them. Those within 0.3 eV can differ, since a flatter band nearby can outweigh that state.", "The rest of the states lies in shells that aren't named, such as most elements' outer s, or in no orbital, as between the atoms.", "These states are calculated without spin–orbit coupling, which would split Br 4p.", "The remaining notes are on the crystal's structure and ground state.", "In a crystal of molecules, the gap in r²SCAN+rVV10 was typically 35 to 45% narrower than by G₀W₀ in our tests."], "caution": "The crystal's structure or ground state is in some doubt; see the notes after the results.", "structure": {"cell": {"a": 5.62, "b": 5.51, "c": 8.558, "alpha": 100.82, "beta": 91.3, "gamma": 101.07}, "sites": [["Br", "2i", 0.1191, 0.2823, 0.2795], ["Br", "2i", 0.2155, 0.3239, 0.5987], ["Br", "2i", 0.3717, -0.0087, 0.2012], ["Cl", "2i", 0.3061, 0.3472, 0.8612]], "relaxed_in": "r²SCAN+rVV10", "starting_structure": "a calculated one from the Open Quantum Materials Database"}, "values": {"filled_shells": {"Br 4p": {"electrons_per_atom": 4.9, "centre_eV": -2.27, "lower_mark_eV": -5.2, "upper_mark_eV": -0.4}, "Cl 3p": {"electrons_per_atom": 5.2, "centre_eV": -2.51, "lower_mark_eV": -5.2, "upper_mark_eV": -0.6}}, "shares_within_0.3_eV_of_the_valence_band_top_percent": {"Br 4p": 85, "Cl 3p": 14}, "shares_within_0.3_eV_of_the_conduction_band_bottom_percent": {"Br 4p": 75, "Cl 3p": 19, "the rest": 6}, "shares_of_the_highest_filled_state_percent": {"Br 4p": 93, "Cl 3p": 7}, "shares_of_the_lowest_empty_state_percent": {"Br 4p": 76, "Cl 3p": 17, "the rest": 7}}, "ground_state": {"method": "r²SCAN+rVV10", "program": "our DFT code", "energy_above_hull_meV_per_atom": 20, "magnetic_order": "none"}, "notes_on_the_results": {"notes": ["The remaining notes are on the crystal's structure and ground state.", "The crystal's relaxation moved far from the starting structure."]}, "run_times": {"this_property": ["Our DFT code, r²SCAN+rVV10 single point with density of states (8 atoms, 75 k-points, 770-point k-mesh for the density of states): 25 s on 16 vCPUs (Intel Xeon)."]}}